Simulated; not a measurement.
{"formula": "SnIrSe4", "space_group": "C2/m", "property": "Bader charges", "method": {"name": "r²SCAN+rVV10, with Bader's analysis of the density", "program": "our DFT code", "known_error": "In our tests on over 100 crystals, our DFT code's and VASP's mean charges of an element differed by 0.01 e in the median, and by about 0.3 e at most, in perchlorates, where our DFT code's match a calculation with all the electrons."}, "notes": ["Sites are numbered by element in the order of the structure's list, and are given only where an element's atoms differ by 0.05 e or more.", "A Bader charge is not an oxidation state: in a salt it's usually smaller, and in an alloy it also counts how the atoms share the space.", "Our own script averages the atoms' charges, and gives any maximum of the density on a bond between two like atoms of a non-metal or metalloid to those atoms.", "Electrons between the atoms, as in an electride, count as an atom's unless the density has a maximum there.", "The values leave out spin–orbit coupling."], "values": {"mean_charges_e": {"Sn": 1.25, "Ir": 0.29, "Se": -0.38}, "charges_of_unlike_sites_e": {"Se1": -0.29, "Se2": -0.48}, "mean_basin_volumes_Å3": {"Sn": 17.4, "Ir": 17.1, "Se": 26.2}}, "structure": {"cell": {"a": 11.545, "b": 3.707, "c": 6.658, "beta": 102.52}, "sites": [["Sn", "2a", 0, 0, 0], ["Ir", "2d", 0, 0.5, 0.5], ["Se", "4i", 0.1198, 0, 0.3964], ["Se", "4i", 0.369, 0, 0.1523]], "relaxed_in": "r²SCAN+rVV10", "starting_structure": "a calculated one from the Alexandria database"}, "ground_state": {"method": "r²SCAN+rVV10", "program": "our DFT code", "energy_above_hull_meV_per_atom": 45, "magnetic_order": "none"}, "run_times": {"this_property": ["Our DFT code, r²SCAN+rVV10 single point with Bader charges (6 atoms, 756 k-points): 11 s on 16 vCPUs (AMD EPYC)."]}}